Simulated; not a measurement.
{"formula": "Cs2V2O(PO4)2", "space_group": "P-1", "property": "band gap", "method": {"name": "HSE06, without phonons or spin–orbit coupling", "program": "dft", "known_error": "In our tests on seven magnetic oxides of Ti or V, HSE06's gap was 0.9 to 2.2 eV wider than the measured one."}, "notes": ["Excitations within a partly filled d shell can absorb light far below this gap.", "Coordinates of k are in the reciprocal axes of the conventional cell.", "The remaining notes are on the crystal's structure and ground state.", "r²SCAN+U can choose the wrong magnetic order, or give one to a crystal that really has none."], "structure": {"cell": {"a": 4.945, "b": 7.301, "c": 8.194, "alpha": 96.37, "beta": 106.43, "gamma": 108.22}, "sites": [["Cs", "2i", 0.2176, 0.7992, 0.6447], ["V", "2i", 0.1623, 0.2492, 0.9729], ["P", "2i", 0.3799, 0.6497, 0.2362], ["O", "1a", 0, 0, 0], ["O", "2i", 0.0735, 0.6789, 0.2193], ["O", "2i", 0.309, 0.4226, 0.1991], ["O", "2i", 0.3929, 0.2454, 0.5878], ["O", "2i", 0.4734, 0.7279, 0.0826]], "relaxed_in": "r²SCAN+U (U = 1 eV on V)", "starting_structure": "a calculated one from the Open Quantum Materials Database"}, "values": {"band_gap_eV": 3.82, "gap_type": "indirect, but nearly direct", "valence_top_at": "zone-boundary point k = (0.5, 0, 0)", "conduction_bottom_at": "zone-boundary point k = (0.5, −0.5, 0)", "least_direct_gap_eV": 3.83, "least_direct_gap_at": "zone-boundary point k = (0.5, −0.5, 0)", "sizes_of_the_largest_moments_within_atomic_spheres_μB": {"V": 1.41}}, "ground_state": {"method": "r²SCAN+U", "program": "dft", "energy_above_hull_meV_per_atom": 52, "band_gap_eV": 2.36, "magnetic_order": "antiferromagnetic"}, "run_times": {"this_property": ["HSE06 single point with band energies (15 atoms, 32 k-points, bands at 4 k-points, spin-polarised): 84 s on 16 vCPUs (Intel Xeon)."]}}